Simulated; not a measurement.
{"formula": "MgGa2Cl8", "space_group": "C2/c", "property": "refractive index and optical absorption", "method": {"name": "r²SCAN+rVV10 by independent particles, moved to HSE06's gap, without excitons, local fields, phonons or spin–orbit coupling", "program": "dft", "known_error": "In our tests on 54 crystals with direct gaps over 1.2 eV, it missed the refractive index measured below the gap by 3% on average, while Abbe numbers were about a quarter too high, and absorption near the edge was often only half the measured."}, "notes": ["Local fields would lower the index and the absorption most for light polarised perpendicular to its chains.", "The onsets rest on HSE06's gap, which is too narrow in such halides, and leave out excitons, which lower a real edge and so take back part of that error. In our tests on five, that gap lay from 1.5 eV under the measured edge of absorption to 0.3 above it.", "The remaining notes are on the crystal's structure and ground state.", "The gap of a halide in r²SCAN+rVV10 is typically 25 to 35% too narrow, by our tests."], "caution": "The crystal's structure or ground state is in some doubt; see the notes after the results.", "values": {"refractive_index_at_long_wavelengths": 1.72, "electronic_permittivity": 2.97, "refractive_index_at_589_nm": 1.75, "refractive_index_at_589_nm_by_polarisation": {"nearly perpendicular to the bc plane": 1.73, "along b": 1.75, "at 3° from c": 1.76}, "birefringence_at_long_wavelengths": 0.026, "birefringence_at_589_nm": 0.028, "abbe_number": 44, "onset_of_direct_absorption_at_1_per_μm_eV": 5.66, "onset_above_band_gap_eV": 0.06, "onset_of_direct_absorption_at_10_per_μm_eV": 6.36, "direct_absorption_at_589_nm_per_μm": 0, "efficiency_of_an_ideal_solar_cell_0.5_μm_thick_by_direct_absorption_percent": 0.0}, "structure": {"cell": {"a": 17.03, "b": 7.514, "c": 11.691, "beta": 131.86}, "sites": [["Mg", "4e", 0, -0.0134, 0.25], ["Ga", "8f", 0.0902, 0.2578, 0.536], ["Cl", "8f", 0.0716, 0.2273, 0.1898], ["Cl", "8f", 0.0897, 0.2552, 0.7245], ["Cl", "8f", 0.1594, 0.0124, 0.5291], ["Cl", "8f", 0.1662, 0.4937, 0.5525]], "relaxed_in": "r²SCAN+rVV10", "starting_structure": "a calculated one from the Alexandria database"}, "ground_state": {"method": "r²SCAN+rVV10", "program": "dft", "energy_above_hull_meV_per_atom": 0, "magnetic_order": "none"}, "notes_on_the_results": {"notes": ["Every transition is moved up by 0.91 eV, which makes the least direct gap 5.59 eV, as in HSE06. That is also its band gap.", "The transition across r²SCAN+rVV10's least direct gap, at Γ, is allowed: its Kane energy 2|p|²/m is 1.07 eV, as a mean over polarisations. Another strong transition lies only 0.07 eV higher, and isn't counted.", "Some polarisation reaches 1 per μm at 5.61 eV, and at 5.86 eV all of them do, a spread of 0.25 eV. The first polarisation lies at 16° from a and the last along b, 90° apart.", "Up to 13 eV, the mean ε₂, smoothed by 0.1 eV, has peaks of 1.6 at 7.6 eV, 4.1 at 9.2 eV and 4.9 at 11.0 eV.", "The remaining notes are on the crystal's structure and ground state.", "The crystal's relaxation moved far from the starting structure."]}, "run_times": {"this_property": ["HSE06 single point with band energies (22 atoms, 16 k-points, bands at 3 k-points): 35 s on 16 vCPUs (Intel Xeon).", "r²SCAN+rVV10 single point with independent-particle optics (22 atoms, 36 k-points, 193 bands, k·p interpolation between the k-points): 67 s on 16 vCPUs (Intel Xeon).", "r²SCAN+rVV10 single point with independent-particle optics (22 atoms, 36 k-points, 1 k-point for the optics, 57 empty bands): 25 s on 16 vCPUs (Intel Xeon).", "Together these used 34 vCPU-minutes."]}}